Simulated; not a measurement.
{"formula": "CdP4", "space_group": "P2_1/c", "property": "point defect", "of": {"defect": "O on P's site", "site": ["P", "4e", 0.2623, 0.2104, 0.7519]}, "method": {"name": "r²SCAN supercell at one k-point, searched from several starting structures in PBEsol, corrected for its size, and set against HSE06's band edges", "program": "VASP 6.6.1, with our DFT code for the band edges and the permittivity, and pydefect 0.10.1 for the correction"}, "notes": ["Charges from +1 to −1 were calculated, in a supercell of 50 atoms whose images lie 10.0 Å apart. There, at one mean-value k-point, away from Γ, VASP relaxed twelve defect structures with PBEsol, and then, with r²SCAN, the best at each charge that the defect held. A relaxation stops, often at its first step in the second functional, once it is predicted to gain under 4 meV more in the first or 8 meV in the second, and that gain is counted. One that runs out of steps may have up to 50 meV left. The size correction (after Kumagai and Oba) uses a static permittivity of 16 to 26 by axis. Of two sites it is on the one that is lowest at a charge of +1, by 1.26 eV in PBEsol. Its other charges were started only there, and on another site its levels may differ.", "O₂ is taken as no richer than at 1000 K and 1 bar, and all else is at 0 K.", "Only the nearest neighbours are listed, so longer bonds may be left out."], "values": {"host_band_gap_eV": 1.03, "stable_charges": [1, -1], "transition_levels": [{"charges": "+1/-1", "above_valence_band_eV": 0.27, "below_conduction_band_eV": 0.76}], "formation_energy_with_fermi_level_at_valence_band_top_eV": {"+1": 1.39, "-1": 1.92}, "formation_energy_with_fermi_level_in_mid_gap_eV": 1.4, "growth_for_these_energies": {"favours_the_defect": "most", "chemical_potentials_from_elements_at_0_K_eV": {"O": -3.18, "P": -0.05}, "in_equilibrium_with": ["solid CdP₂ from the Materials Project", "solid Cd₂P₂O₇ from the Materials Project"]}}, "structure": {"cell": {"a": 5.289, "b": 5.176, "c": 7.66, "beta": 99.41}, "sites": [["Cd", "2a", 0, 0, 0], ["P", "4e", 0.2623, 0.2104, 0.7519], ["P", "4e", 0.3995, 0.602, 0.1003]], "relaxed_in": "r²SCAN", "starting_structure": "a measured one from the Crystallography Open Database"}, "ground_state": {"method": "r²SCAN", "program": "our DFT code", "energy_above_hull_meV_per_atom": 0, "magnetic_order": "none"}, "repeats": [{"of": "the study of a defect", "report": ["With r²SCAN, our DFT code recomputed the charge states that are stable or nearly so, on VASP's structures, with its own PAW files and elemental energies. The conditions of growth, the permittivity and HSE06's shift of the band edges weren't recomputed. Our DFT code's orbitals weren't examined, so VASP's runs decide which states count, and which of them move with a band edge. VASP's values are in brackets. Counting from the valence-band top, it has (+1/−1) at 0.26 eV (0.27 eV). The defect's formation energy in mid-gap is 1.49 eV (1.40 eV)."], "run_times": {"this_calculation": ["Our DFT code, r²SCAN single point, 3 runs (50 atoms, 1 k-point): from 18 s to 19 s (both of those: charged cell) on 4 vCPUs (AMD EPYC), summing to 55 s.", "pydefect, finite-size charge corrections, 2 runs: 2 to 3 s each on 4 vCPUs (AMD EPYC).", "Our DFT code, r²SCAN single point with band energies (10 atoms, 90 k-points, bands at 26 k-points): 13 s on 4 vCPUs (AMD EPYC).", "Together these used 4.9 vCPU-minutes."]}}], "notes_on_the_results": {"notes": ["Aligned by the mean electrostatic potential, HSE06's valence-band top lies 0.24 eV below r²SCAN's, and its conduction-band bottom 0.17 eV above r²SCAN's, whose gap is 0.62 eV with the supercell's settings. Unless it is said below, a deep level stays put while those edges move, so its depth changes by that edge's shift.", "The level (+1/−1) takes more than one electron at once (negative U), and there the charge 0 lies 0.26 eV higher by a hydrogen-like estimate.", "At a charge of +1, it has 2 P at 1.68 Å, where P had 2 P at 2.18 Å and 1 Cd at 2.65 Å (of which 1 Cd is now 3.15 Å away), and lies 0.7 Å off the site. At a charge of −1, it has 1 P at 1.55 Å and 1 Cd at 2.38 Å, where P had 2 P at 2.18 Å and 1 Cd at 2.65 Å (of which 1 P is now 2.96 Å away), and lies 1.0 Å off the site.", "The remaining notes are on the crystal's structure and ground state.", "At its size, the gap in r²SCAN is typically 20 to 40% too narrow, by our tests, and can be under half the real one."], "on_the_method": {"known_error": "Twenty donors' levels were 0.15 eV from measured ones on average, but the seven deeper than 0.1 eV were 0.4 off and the worst 1.4; formation energies were 0.5 eV off for Schottky and Frenkel pairs, nearly all in halides, and a like calculation of neutral oxygen vacancies was 0.8 eV off."}}, "run_times": {"this_property": ["Our DFT code, r²SCAN single point (10 atoms, 48 k-points): 8 s on 4 vCPUs (AMD EPYC).", "Our DFT code, HSE06 single point with band energies (10 atoms, 72 k-points, bands at 5 k-points): 91 s on 16 vCPUs (AMD EPYC).", "Our DFT code, r²SCAN single point with band energies (10 atoms, 90 k-points, bands at 4 k-points): 10 s on 4 vCPUs (AMD EPYC).", "Our DFT code, r²SCAN DFPT Γ-point phonons, permittivity and Born charges with their ground state (10 atoms, 120 k-points, 486-point k-mesh for the density and further k-points of its own for the field's response): 78 s on 16 vCPUs (AMD EPYC).", "Our DFT code, r²SCAN DFPT Γ-point phonons with their ground state (10 atoms, 420 k-points): 64 s on 16 vCPUs (AMD EPYC).", "pydefect, finite-size charge corrections, 11 runs: 2 s each on 4 vCPUs, summing to 22 s.", "Its runs, timed or not, include those on the perfect crystal, and any on an element, but not those behind its hull of competing phases."]}}